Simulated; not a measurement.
{"formula": "Sn3O4", "space_group": "P4_2/mbc", "property": "self-trapping of a carrier as a small polaron", "of": {"carrier": "electron"}, "method": {"name": "r²SCAN supercell at one k-point, searched from several distortions in PBEsol, with the carrier's self-interaction avoided by taking its energy from an orbital of the distorted, neutral cell and its forces from a run with a twentieth of it, and corrected for the cell's size", "program": "VASP 6.6.1, with our DFT code for the permittivities, and pydefect 0.10.1 for the correction", "known_error": "In 34 cases in oxides and halides, of which only three were free holes, it agreed with measurement on whether a carrier traps itself."}, "notes": ["A starting distortion around a single atom was calculated for Sn, and for no other element.", "The values leave out spin–orbit coupling.", "The remaining notes are on the crystal's structure and ground state.", "The gap in r²SCAN is typically 20 to 30% too narrow, by our tests."], "structure": {"cell": {"a": 8.678, "c": 6.222}, "sites": [["Sn", "4d", 0, 0.5, 0.25], ["Sn", "8h", 0.1482, 0.1657, 0], ["O", "8g", 0.3314, 0.8314, 0.25], ["O", "8h", 0.1002, 0.6246, 0]], "relaxed_in": "r²SCAN", "starting_structure": "a guess, made by putting other elements into another crystal's structure, and relaxing or resizing it with learned potentials"}, "values": {"trapping_energy_eV": 0.0}, "ground_state": {"method": "r²SCAN", "program": "our DFT code", "energy_above_hull_meV_per_atom": 38, "magnetic_order": "none"}, "notes_on_the_results": {"notes": ["The supercell has 56 atoms, and its images lie 10.7 Å apart. In that cell, at one mean-value k-point, away from Γ, VASP relaxed four starting distortions with PBEsol, and then with r²SCAN the lowest that stayed localised and the likeliest that didn't. In r²SCAN, at that k-point, the undistorted cell's lowest empty orbital is 69% on Sn and 31% on O, counting only what lies within spheres about the atoms, which would miss much of it if it is s-like. The electron's level is the energy of the lowest empty orbital of the distorted, neutral cell.", "A localised electron is only metastable, and costs 0.36 eV more than a free one at the conduction-band bottom. So the trapping energy is given as 0. Its level lies 0.49 eV below that edge, and the distortion costs 0.85 eV.", "32% of its orbital is on one Sn, with 41% in all on six O nearby. The Sn's 6 bonds to O, of 2.08 Å, lengthen by 0.11 Å.", "These energies already include pydefect's correction for the cell's small size, mostly for the ions' polarisation beyond it. It lowers the electron's energy by 0.23 eV and deepens its level by 0.45 eV, but those parts depend on the supercell, and only the totals belong to the crystal. The correction uses a high-frequency permittivity of 5.1 to 5.2 by axis, and a static permittivity of 11.0 to 14.0 by axis."]}, "run_times": {"this_property": ["Our DFT code, r²SCAN single point (28 atoms, 24 k-points): 18 s on 4 vCPUs (AMD EPYC).", "Our DFT code, r²SCAN DFPT Γ-point phonons, permittivity and Born charges with their ground state (28 atoms, 45 k-points, further k-points of its own for the field's response): 2.0 min on 16 vCPUs (AMD EPYC).", "pydefect, finite-size charge corrections, 2 runs: 2 s each on 4 vCPUs (Intel Xeon)."]}}